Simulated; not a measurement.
{"formula": "Y2Ni4InGe3", "space_group": "P-4m2", "property": "Bader charges", "method": {"name": "r²SCAN, with Bader's analysis of the density", "program": "our DFT code", "known_error": "In our tests on over 100 crystals, our DFT code's and VASP's mean charges of an element differed by 0.01 e in the median, and by about 0.3 e at most, in perchlorates, where our DFT code's match a calculation with all the electrons."}, "notes": ["Sites are numbered by element in the order of the structure's list, and are given only where an element's atoms differ by 0.05 e or more.", "A Bader charge is not an oxidation state: in a salt it's usually smaller, and in an alloy it also counts how the atoms share the space.", "Our own script averages the atoms' charges, and gives any maximum of the density on a bond between two like atoms of a non-metal or metalloid to those atoms.", "Electrons between the atoms, as in an electride, count as an atom's unless the density has a maximum there."], "structure": {"cell": {"a": 4.073, "c": 9.957}, "sites": [["Y", "2g", 0, 0.5, 0.238], ["Ni", "1a", 0, 0, 0], ["Ni", "1b", 0.5, 0.5, 0], ["Ni", "2g", 0, 0.5, 0.6457], ["In", "1c", 0.5, 0.5, 0.5], ["Ge", "1d", 0, 0, 0.5], ["Ge", "2g", 0, 0.5, 0.8767]], "relaxed_in": "r²SCAN", "starting_structure": "a calculated one from the Alexandria database"}, "values": {"mean_charges_e": {"Y": 1.75, "Ni": -0.55, "In": 0.13, "Ge": -0.48}, "charges_of_unlike_sites_e": {"Ni1": -0.38, "Ni2": -0.38, "Ni3": -0.71}, "mean_basin_volumes_Å3": {"Y": 15.3, "Ni": 15.2, "In": 18.5, "Ge": 18.5}}, "ground_state": {"method": "r²SCAN", "program": "our DFT code", "energy_above_hull_meV_per_atom": 24, "magnetic_order": "none"}, "run_times": {"this_property": ["Our DFT code, r²SCAN single point with Bader charges (10 atoms, 576 k-points): 56 s on 4 vCPUs (AMD EPYC)."]}}